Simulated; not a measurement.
{"formula": "BaNb2O6", "space_group": "C222_1", "property": "electronic permittivity and Born charges", "method": {"name": "HSE06 perturbation theory, with the ions held, on the structure from r²SCAN", "program": "dft", "known_error": "In our tests of HSE06 on 19 crystals without moments, the electronic permittivity was typically 2% from the measured one, and at worst 35% too low."}, "notes": ["Those differ slightly, which adds to the error of any difference between the runs, and can by itself fail a check.", "The indices and the reflectance, at normal incidence, hold well below the gap and above the vibrations, and the polarisability is by Clausius and Mossotti's relation. A single permittivity is a mean over directions, and the single index and the reflectance follow from the mean electronic permittivity. The principal indices are listed lowest first, and the birefringence is their spread.", "Tensors have x along a and y in the plane of a and b, and a Born tensor is that of the atom at its site's listed position, with a row for each direction of the field. An element's sites are numbered in the structure's order.", "The structure's stability wasn't tested in HSE06.", "The remaining notes are on the crystal's structure and ground state.", "A real form can lie above another if it is made at high pressure or temperature. DFT can also misrank two forms, as r²SCAN puts rutile above anatase, and hcp Co above bcc.", "In a wide-gap oxide of Ti, V, Nb, Ta, Mo or W, the gap in r²SCAN is typically 0 to 15% below the measured edge of absorption, by our tests."], "caution": "Some of these results are doubtful; see the notes after them.", "structure": {"cell": {"a": 7.821, "b": 12.28, "c": 10.34}, "sites": [["Ba", "4b", 0, 0.0735, 0.25], ["Ba", "4b", 0, 0.6304, 0.25], ["Nb", "8c", 0.2284, 0.3617, 0.0722], ["Nb", "8c", 0.2318, 0.1431, 0.9228], ["O", "4a", 0.1979, 0, 0], ["O", "4a", 0.8089, 0, 0], ["O", "8c", -0.0003, 0.3799, 0.4649], ["O", "8c", -0.0021, 0.1589, 0.6146], ["O", "8c", 0.2197, 0.201, 0.3914], ["O", "8c", 0.2147, 0.4189, 0.25], ["O", "8c", 0.2191, 0.2035, 0.1078]], "relaxed_in": "r²SCAN", "starting_structure": "a measured one from the Crystallography Open Database"}, "values": {"electronic_permittivity": 4.55, "refractive_index": 2.13, "principal_refractive_indices": [2.088, 2.138, 2.175], "birefringence": 0.088, "reflectance_below_the_gap": 0.131, "electronic_polarisability_Å3_per_formula_unit": 16.1, "electronic_permittivity_tensor": [[4.57, 0, 0], [0, 4.73, 0], [0, 0, 4.36]], "born_charges_e": [{"site": "Ba1", "mean": 2.93, "tensor": [[2.79, 0, 0.01], [0, 3.03, 0], [0.02, 0, 2.97]]}, {"site": "Ba2", "mean": 2.8, "tensor": [[2.51, 0, -0.37], [0, 2.72, 0], [-0.02, 0, 3.17]]}, {"site": "Nb1", "mean": 6.82, "tensor": [[6.92, -0.29, 1.11], [0.65, 7.3, 0.3], [-0.26, 0.8, 6.23]]}, {"site": "Nb2", "mean": 7.1, "tensor": [[7.22, -0.38, 0.86], [0.57, 7.71, 0.16], [-0.27, 0.56, 6.38]]}, {"site": "O1", "mean": -3.24, "tensor": [[-1.38, 0, 0], [0, -6.06, 2.12], [0, 1.87, -2.29]]}, {"site": "O2", "mean": -3.02, "tensor": [[-1.56, 0, 0], [0, -5.47, 1.76], [0, 1.4, -2.02]]}, {"site": "O3", "mean": -2.7, "tensor": [[-5.44, -0.09, -0.25], [-0.11, -1.2, 0.06], [-0.17, 0.04, -1.46]]}, {"site": "O4", "mean": -2.71, "tensor": [[-5.24, -0.09, -0.36], [-0.05, -1.52, -0.05], [-0.22, -0.01, -1.37]]}, {"site": "O5", "mean": -2.64, "tensor": [[-1.64, -0.28, -0.12], [-0.32, -3.71, 0.53], [-0.26, 0.32, -2.57]]}, {"site": "O6", "mean": -2.96, "tensor": [[-1.48, 0.12, -0.48], [0.01, -1.95, -0.01], [-0.35, -0.01, -5.45]]}, {"site": "O7", "mean": -2.64, "tensor": [[-1.52, -0.01, -0.17], [-0.13, -3.73, -0.52], [0.03, -0.26, -2.66]]}]}, "ground_state": {"method": "r²SCAN", "program": "dft", "energy_above_hull_meV_per_atom": 7, "magnetic_order": "none"}, "notes_on_the_results": {"notes": ["The field's k-mesh was a little too coarse. So HSE06's response is corrected by two thirds of the change that r²SCAN shows from that mesh to a converged one, since HSE06's electronic permittivity changed by about that share in our tests. Uncorrected, the mean electronic permittivity is 4.51.", "The remaining notes are on the crystal's structure and ground state.", "The crystal lies 7 meV per atom above another structure of this formula, a measured one (COD 1534920) in space group P2_1/c."]}, "run_times": {"this_property": ["HSE06 single point (36 atoms, 8 k-points): 46 s on 16 vCPUs (AMD EPYC).", "HSE06 DFPT permittivity and Born charges with their ground state (36 atoms, 8 k-points): 31 min on 16 vCPUs (AMD EPYC).", "r²SCAN DFPT permittivity and Born charges with their ground state (36 atoms, 8 k-points): 2.3 min on 16 vCPUs (AMD EPYC).", "r²SCAN DFPT permittivity and Born charges with their ground state (36 atoms, 24 k-points, further k-points of its own for the field's response): 58 s on 16 vCPUs (AMD EPYC).", "Together these used 9.4 vCPU-hours."]}}